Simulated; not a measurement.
{"formula": "Ni20Sn3B6", "space_group": "Fm-3m", "property": "Bader charges", "method": {"name": "r²SCAN, with Bader's analysis of the density", "program": "our DFT code", "known_error": "In our tests on over 100 crystals, our DFT code's and VASP's mean charges of an element differed by 0.01 e in the median, and by about 0.3 e at most, in perchlorates, where our DFT code's match a calculation with all the electrons."}, "notes": ["Sites are numbered by element in the order of the structure's list, and are given only where an element's atoms differ by 0.05 e or more.", "A Bader charge is not an oxidation state: in a salt it's usually smaller, and in an alloy it also counts how the atoms share the space.", "Our own script averages the atoms' charges, and gives any maximum of the density on a bond between two like atoms of a non-metal or metalloid to those atoms.", "Electrons between the atoms, as in an electride, count as an atom's unless the density has a maximum there.", "The values leave out spin–orbit coupling."], "values": {"mean_charges_e": {"Ni": -0.01, "Sn": 0.73, "B": -0.32}, "charges_of_unlike_sites_e": {"Sn1": 0.86, "Sn2": 0.66}, "mean_basin_volumes_Å3": {"Ni": 10.4, "Sn": 14.6, "B": 7.4}}, "structure": {"cell": {"a": 10.579}, "sites": [["Ni", "32f", 0.3855, 0.3855, 0.3855], ["Ni", "48h", 0, 0.1707, 0.1707], ["Sn", "4a", 0, 0, 0], ["Sn", "8c", 0.25, 0.25, 0.25], ["B", "24e", 0.2754, 0, 0]], "relaxed_in": "r²SCAN", "starting_structure": "a measured one from the Crystallography Open Database"}, "ground_state": {"method": "r²SCAN", "program": "our DFT code", "energy_above_hull_meV_per_atom": 11, "magnetic_order": "none"}, "run_times": {"this_property": ["Our DFT code, r²SCAN single point with Bader charges (29 atoms, 7×7×7 k-mesh): 25 s on 16 vCPUs (AMD EPYC)."]}}